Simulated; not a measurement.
{"formula": "Y2SnI2", "space_group": "P-3m1", "property": "effective masses", "method": {"name": "r²SCAN+rVV10 without spin–orbit coupling or phonons, as the bare bands' conductivity masses, averaged over each edge's carriers at 300 K", "program": "The DFT code and BoltzTraP2 26.3.1", "known_error": "Our tests don't cover masses that fail their checks, or that are from a gap under 0.1 eV."}, "notes": ["Carrier masses, by BoltzTraP2 on the DFT code's bands in r²SCAN+rVV10 without spin–orbit coupling, whose gap is 0.09 eV. They are averaged over the carriers in all of a band edge's valleys at 300 K, with one relaxation time. The figures in these notes are only a guide, and aren't given as values."], "caution": "Some of these results are doubtful; see the notes after them.", "values": {"electron_mass_mₑ": null, "hole_mass_mₑ": null}, "structure": {"cell": {"a": 4.363, "c": 10.677}, "sites": [["Y", "2d", "1/3", "2/3", 0.158], ["Sn", "1a", 0, 0, 0], ["I", "2d", "1/3", "2/3", 0.6615]], "relaxed_in": "r²SCAN+rVV10", "starting_structure": "a calculated one from the Alexandria database"}, "ground_state": {"method": "r²SCAN+rVV10", "program": "dft", "energy_above_hull_meV_per_atom": 0, "magnetic_order": "none"}, "notes_on_the_results": {"notes": ["Electrons, whose edge lies at M: 0.23 mₑ in the ab plane and 0.99 along c, with a harmonic mean of 0.31. Their density-of-states mass, with all bands and valleys, is 1.04 mₑ. At the edge's own wavevector, the next band lies 2.07 eV higher. Among the states within 0.1 eV of the edge, that vertical distance falls to about 1.90 eV.", "Holes, whose edge lies at Γ: 0.53 mₑ in the ab plane and 8.92 along c, with a harmonic mean of 0.78. Their density-of-states mass, with all bands and valleys, is 1.68 mₑ. Two bands meet at the edge, to within 5 meV.", "With a gap under 0.1 eV the masses are unsure, since a slight error in the levels could close it, or change a light mass greatly.", "The remaining notes are on the crystal's structure and ground state.", "In r²SCAN+rVV10, a gap as narrow as this crystal's is often half the real one, or less.", "Spin–orbit coupling takes the ground state's density of states at the Fermi level from 0.00 to 0.04 per eV per atom."]}, "run_times": {"this_property": ["r²SCAN+rVV10 single point with band energies (5 atoms, 144 k-points, bands at 50 k-points): 11 s on 4 vCPUs (Intel Xeon).", "r²SCAN+rVV10 single point with band energies, 5 runs (5 atoms, 144 k-points): from 7 s (bands at 320 k-points) to 10 s (bands at 250 k-points) on 16 vCPUs, summing to 41 s.", "BoltzTraP2, band interpolation and Boltzmann transport (5 atoms, 3 bands, 684 irreducible k-points): 34 s on 4 vCPUs (AMD EPYC).", "Together these used 14 vCPU-minutes."]}}